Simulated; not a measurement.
{"material": "amorphous Si₉₃Al₇ oxynitride with 93% N", "nominal_atomic_percent": {"Al": 2.99, "N": 53.28, "O": 4.01, "Si": 39.72}, "how_its_cells_were_made": "The learned potential PET-MAD-S 1.6 cooled 6 melts of about 101 atoms (starting temperature 3800 to 4400 K) at 83 to 96 K/ps, with its pressure corrected to DFT's, to 45% of their starting temperature, and then to 300 K in a few ps. VASP, in r²SCAN+rVV10 without spin, then relaxed each glass's atoms and volume at 0 K. Springs kept the hot anions from pairing. So fast a quench leaves more disorder than a real glass has, and the composition may really crystallise or unmix.", "cells": 6, "density": {"method": "The volume that VASP's r²SCAN+rVV10 gave after the learned potential's quench.", "known_error": "It was 4% from the measured density (root mean square) in 45 oxide glasses and dense films.", "g_per_cm3": 3.02}, "thermal_conductivity": {"method": "Calculated by the harmonic theory of Allen and Feldman, in r²SCAN+rVV10 without spin, by our plane-wave PAW DFT code. That relaxed each cell's atoms again at its volume, to 0.003 eV/Å, and found its force constants by perturbation theory, at 500 eV and Γ. They were interpolated to 4×4×4 wavevectors, with the long-ranged forces of the Born charges. A mode's diffusivity sums its couplings to the others by the heat flux, and we gave that sum's delta function a Gaussian's standard deviation of 1.8 to 1.9 meV, which is four spacings of the lower half of the modes. The modes have Bose–Einstein statistics, and the structure is frozen at every temperature. Anharmonicity, the long free paths of sound waves, any electrons' heat and a film's interfaces are left out.", "known_error": "It usually reads low, and it failed its check on films. For about 55 bulk oxide glasses at room temperature, it gave a median 0.8 of the measured value, and 0.65 to 1.1 for eight in ten. About a quarter of those were measured as diffusivities, which we multiplied by our own heat capacities. For 19 oxide and nitride films the median was 0.8 too, but that range was 0.5 to 1.6, and it predicted the changes between one laboratory's films no better than assuming none. In–Zn and In–Ga–Zn oxides read 0.45 to 0.75, and no oxide of Hf or Zr could be checked. Other temperatures are nearly unchecked, and the cold values can be much lower still, as Si₃N₄'s was at 100 K.", "numerical_tests": "In tests on three to fourteen oxide cells each, other k-points, a higher cutoff or HSE06 moved the value at 300 K by under 2%. Twice the atoms moved Al₂O₃'s by 2%, and SiO₂'s by −1 ± 8%. VASP's force constants, with our own sum, agreed within 3% in two cells.", "cautions": ["Some of these results are doubtful; see the notes after them."], "at_300_k_w_per_m_k": 1.45, "its_standard_error_over_the_cells": 0.02, "by_cell_at_300_k_w_per_m_k": {"1": 1.48, "2": 1.44, "3": 1.47, "4": 1.41, "5": 1.5, "6": 1.38}, "thermal_diffusivity_at_300_k_mm2_per_s": 0.697, "by_temperature_w_per_m_k": {"100 K": 0.506, "150 K": 0.837, "200 K": 1.1, "250 K": 1.3, "300 K": 1.45, "400 K": 1.65, "500 K": 1.77, "600 K": 1.85}, "notes_on_the_results": {"cautions": ["In every cell, halving or doubling the Gaussian changes the value at 100 K by 16 to 24%."]}}, "minimum_thermal_conductivity": {"method": "Cahill and Pohl's formula, for comparison, with the speeds of sound from Voigt's averages of VASP's r²SCAN+rVV10 elastic constants. For those a learned potential proposed how the ions follow a strain.", "known_error": "For about 75 oxides and nitrides, the value at 300 K was a median 1.0 times the measured one, and 0.7 to 1.6 for eight in ten. Such cells' Young's moduli average about a fifth under the measured ones, so the speeds are probably a tenth low.", "longitudinal_and_transverse_speeds_km_per_s": [10.0, 5.77], "at_300_k_w_per_m_k": 1.6, "at_high_temperature_w_per_m_k": 2.4}, "thermodynamics": {"method": "Our harmonic sums over the same r²SCAN+rVV10 modes of our DFT code, at constant volume.", "known_error": "They weren't checked against measurements. They leave out anharmonicity, expansion, the glass transition and the configurational entropy.", "heat_capacity_j_per_g_k": {"100 K": 0.157, "150 K": 0.307, "200 K": 0.451, "250 K": 0.578, "300 K": 0.686, "400 K": 0.849, "500 K": 0.956, "600 K": 1.03}, "vibrational_entropy_at_300_k_j_per_k_and_mole_of_atoms": 9.99, "zero_point_energy_mev_per_atom": 111.0}, "vibrations": {"method": "Our sums over the same harmonic r²SCAN+rVV10 modes and Allen–Feldman diffusivities of our DFT code, with the cells pooled. A participation ratio is 1 where all atoms share a mode's energy equally.", "known_error": "They weren't checked against measurements. In four cells of various glasses, VASP's wavenumbers agreed within about 5 cm⁻¹ (root mean square). So small a cell describes the lowest band poorly, and overstates a localised mode's participation ratio.", "columns": ["per cent of the modes", "their mean diffusivity in mm²/s", "per cent of the conductivity at 300 K", "their mean participation ratio at Γ", "per cent of the infrared intensity at Γ, by the Born charges of every cell"], "by_wavenumber_per_cm": {"0 to 100": [0.7, 3.473, 6.6, 0.08, 0.0], "100 to 200": [6.4, 1.17, 18.6, 0.47, 0.5], "200 to 300": [11.5, 0.834, 22.1, 0.49, 1.1], "300 to 400": [13.4, 0.752, 20.8, 0.5, 2.6], "400 to 500": [12.3, 0.623, 13.8, 0.49, 6.2], "500 to 600": [8.8, 0.558, 7.3, 0.45, 6.0], "600 to 700": [9.5, 0.424, 5.0, 0.4, 6.5], "700 to 800": [8.8, 0.223, 1.9, 0.29, 17.3], "800 to 900": [9.4, 0.227, 1.6, 0.25, 27.8], "900 to 1000": [8.7, 0.25, 1.3, 0.24, 18.6], "1000 to 1100": [6.1, 0.279, 0.7, 0.19, 8.6], "1100 to 1200": [3.6, 0.191, 0.2, 0.08, 3.8], "1200 to 1300": [0.7, 0.051, 0.0, 0.03, 0.7], "1300 to 1400": [0.1, 0.051, 0.0, 0.02, 0.3]}}, "dielectric_response": {"method": "Perturbation theory in r²SCAN+rVV10 by our DFT code, on a shifted 2×2×2 mesh, with the ions' part from the harmonic modes at Γ. One soft mode can dominate that part in a cell, so these are medians over every cell.", "known_error": "These weren't themselves checked against measurements. In 356 oxide cells both constants were a median 2% above those of a method in VASP, whose static constant erred by about 25% against measured oxides. That one was 1.6 to 1.8 times too high for five of nine films with much La or Zr, and only 0.4 to 0.6 of the four highest measured constants, those of Nb₂O₅, SrTa₂O₆, LaLuO₃ and a bismuth borate.", "electronic_dielectric_constant": 4.04, "static_dielectric_constant": 8.34, "mean_born_charges_e": {"Al": 2.8, "N": -2.44, "O": -2.06, "Si": 3.28}}, "run_times": ["r²SCAN+rVV10 relaxation, perturbation theory with a field and Allen–Feldman sums in our DFT code, 6 runs (96 to 103 atoms): 310 to 533 s each on 16 vCPUs (AMD EPYC)."]}